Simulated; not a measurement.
{"formula": "MoRu2", "space_group": "C2/m", "property": "Mössbauer parameters", "of": {"nucleus": "99Ru"}, "method": {"name": "r²SCAN", "program": "dft", "known_error": "In our tests its isomer shifts missed 11 measured ones by 0.06 mm/s on average, of a range of 1.9."}, "notes": ["The parameters are for atoms at rest. Velocities are for the γ ray of 89.4 keV. The coupling is eQVzz, for the excited level's tabulated quadrupole moment Q of +231 mb (Stone, IAEA, INDC(NDS)-0833, 2021). A site's number counts its element's sites in the structure's order.", "The isomer shift is against Ru metal, from the density at the nucleus by a straight line that is fitted to the measured shifts of 11 sites. Four of those are complex ions, which we calculated in salts of our own choice. We haven't compared this nucleus's calculated couplings with measured ones.", "Where the asymmetry is near 1, the signs and Vzz's axis say little."], "caution": "Some of these results are doubtful; see the notes after them.", "structure": {"cell": {"a": 9.966, "b": 2.728, "c": 6.459, "beta": 104.04}, "sites": [["Mo", "4i", 0.0326, 0, 0.2999], ["Ru", "4i", 0.3037, 0, 0.3636], ["Ru", "4i", 0.3572, 0, 0.975]], "relaxed_in": "r²SCAN", "starting_structure": "a calculated one from the Alexandria database"}, "values": {"sites": {"Ru1": {"isomer_shift_mm_per_s": 0.06, "quadrupole_coupling_mm_per_s": -0.16, "Vzz_1e21_V_per_m2": -2.04, "asymmetry": 0.15, "Vzz_axis": "at 15° to its shortest bond (to Mo)"}, "Ru2": {"isomer_shift_mm_per_s": 0.07, "quadrupole_coupling_mm_per_s": 0.12, "Vzz_1e21_V_per_m2": 1.57, "asymmetry": 0.99}}, "mean_isomer_shift_mm_per_s": 0.06}, "ground_state": {"method": "r²SCAN", "program": "dft", "energy_above_hull_meV_per_atom": 53, "magnetic_order": "none"}, "notes_on_the_results": {"notes": ["At Ru2 the asymmetry is so near 1 that the quadrupole coupling and Vzz have no sign.", "By Löwdin's projections, Ru1's d orbitals hold 7.22 electrons, and dxy + dx²−y² − (dxz + dyz)/2 − dz² is −0.11, with z along the axis of Vzz; Ru2's d orbitals hold 7.22 electrons, and dxy + dx²−y² − (dxz + dyz)/2 − dz² is −0.03, with z along the axis of Vzz. These counts move charge from anions to cations, so they compare only between sites with like neighbours, and to about 0.03 electron. A positive imbalance makes Vzz more positive, but uneven p orbitals, which aren't counted, often outweigh it."]}, "run_times": {"this_property": ["r²SCAN single point with electric field gradients, 2 runs (6 atoms): 14 s (2,400 k-points) and 34 s (5,400 k-points) on 16 vCPUs.", "r²SCAN single point (6 atoms, 1,120 k-points): 17 s on 4 vCPUs (AMD EPYC).", "Together these used 14 vCPU-minutes."]}}